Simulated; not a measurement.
{"step": "CH2C(CH)O* + O* → CH2C(C)O* + OH*", "face": "Rh(111)", "about": "Part of a network of reactions for the thermal atomic layer deposition of Rh on itself. The slab was cut from the crystal at rev-vdW-DF2's lattice (a = 3.811 Å), and is 6.6 Å thick, with its lowest 50% of atoms held. In rev-vdW-DF2's tests of this slab with Cl, CO and an adatom, a finer k-mesh than the energies' moved an energy of adsorption by up to 0.01 eV (0.6%), a wider cell (where the site was the same) by 0.04 eV (2.1%), and more held layers by 0.06 eV (3.0%), where the percentages are of those energies' mean size. The clean slab has no moment in rev-vdW-DF2, but r²SCAN+rVV10 has a magnetic state that is 3 meV an atom lower, which isn't used.", "method": "Plane-wave PAW DFT in our DFT code. rev-vdW-DF2 made the structures and vibrations, from starts that learned potentials proposed, and r²SCAN+rVV10, optB88-vdW and RPBE are single points on those structures. optB88-vdW is close kin to rev-vdW-DF2, so their agreement shows little, and RPBE has no dispersion, so it binds large fragments too weakly. A star marks what is adsorbed. Each fragment is alone in its cell on a clean face, where a film that grows is crowded and rough. Energies are electronic, with no zero-point energy unless they say so. The slab is Rh64, with its lowest 32 atoms held, in a cell of 1.01 nm² by 22.5 Å, with a dipole correction. Its k-mesh is 2×2 shifted for structures and 3×3 shifted for energies, which are extrapolated from a Gaussian smearing of 0.2 eV. Each energy had a search for lower electronic states. rev-vdW-DF2's also tested for a magnet, and the other methods have spin only where it found one. Wavenumbers are with the slab held still, so by the reduced mass the stretch of a bond to one of its atoms is too low, by up to about half where that atom is much the lighter. Reactants and products are each at their lowest found, and apart, from runs that aren't among those timed here. Atoms count as bonded within 1.22 times the sum of their covalent radii plus 0.1 Å, and hollows of different stacking aren't told apart.", "search": "The learned potential PET-MAD began 18 scans and 40 guesses with the bonds half made, and refined the lowest, which it also tried at 24 other places. Another learned potential climbed from 32 copies of the lowest tops. DFT tried 3 of the lowest paths, and a lower one may exist. Moves between sites and conformers are taken to be faster than the step. One calculator jumped between all these structures, which is the likely cause of any warning on its trajectory's energy.", "known_errors": ["Against 15 barriers of small molecules on Ru, Rh, Ir and NiAl, derived from measurements (three are those of functionals that match molecular beams, one of them RPBE), the mean absolute error was 0.41 eV (46% of the mean size) in rev-vdW-DF2, 0.50 (55%) in r²SCAN+rVV10, 0.35 (39%) in optB88-vdW and 0.16 (18%) in RPBE. On average rev-vdW-DF2 put the 7 from the gas 0.56 eV (77%) too low, the 5 splittings on the surface 0.29 eV (31%) too low and the 3 recombinations 0.28 eV (22%) too high. In rev-vdW-DF2, 29 differences between them of over 0.2 eV (0.87 on average) were 58% off, and 86% had the right sign. So rev-vdW-DF2 missed our pass mark (0.2 eV and 25%, with differences under 50% off and 85% right in sign). RPBE met it. Trends between faces are barely tested. No measured case had a halogen, a precursor or a large ligand, or was on Mo or a silicide.", "A random 162 steps were searched again on PET-MAD alone, about three times as hard and from another seed. In rev-vdW-DF2 its top was over 0.1 eV lower (about 14% of a typical barrier) in 24, and that much higher in 11. Only 10 of the lower ones were converged saddles that lead to the products, and those were at most 0.5 eV lower.", "As a test of the program alone, VASP made r²SCAN+rVV10 single points on the same structures for 1099 steps of smaller fragments without spin. Its barriers differed from our DFT code's by a mean 0.004 eV (0.6% of their mean size), and by at most 0.03."], "outcome": "The top is a saddle that was converged on DFT's forces, with a negative curvature along its mode. DFT relaxations from its two sides gave the structures before and after it. Those could stop at 0.05 eV/Å, so either may be a shelf and no true minimum.", "top_above_the_reactants_eV": {"rev-vdW-DF2": 1.31, "r²SCAN+rVV10": 1.39, "optB88-vdW": 1.37, "RPBE": 1.36, "range": "0.08 eV, 6% of their mean size (0.08 eV without RPBE)"}, "reaction_energy_eV": {"rev-vdW-DF2": 0.19, "r²SCAN+rVV10": 0.12, "optB88-vdW": 0.23, "RPBE": 0.26, "range": "0.14 eV, 70% of their mean size (0.11 eV without RPBE)", "signs": "agree"}, "rates": {"about": "By transition-state theory, at kT/h over the highest in free energy of the top and the two sides, with no tunnelling, diffusion or count of equivalent paths. Where two fragments meet, a constant is per site, and is to be multiplied by both coverages. The adsorbate's atoms vibrate harmonically on a rigid slab, with imaginary modes and those under 50 cm⁻¹ raised to that, which understates the entropy of what is loosely bound.", "°C": [200, 300, 400], "forward": {"rev-vdW-DF2_zero_point_change_to_the_top_eV": -0.15, "rev-vdW-DF2_prefactor_over_the_top_at_300_°C_per_s": "9.3e+12", "log10_rate_constant_per_s": {"rev-vdW-DF2": [0.5, 2.7, 4.3], "r²SCAN+rVV10": [-0.4, 2.0, 3.7], "optB88-vdW": [-0.1, 2.2, 3.9], "RPBE": [0.0, 2.3, 3.9], "range": [0.9, 0.7, 0.6], "range_without_RPBE": [0.9, 0.7, 0.6]}}, "backward": {"rev-vdW-DF2_zero_point_change_to_the_top_eV": -0.14, "rev-vdW-DF2_prefactor_over_the_top_at_300_°C_per_s": "5.1e+12", "log10_rate_constant_per_s": {"rev-vdW-DF2": [2.3, 4.1, 5.4], "r²SCAN+rVV10": [0.7, 2.8, 4.3], "optB88-vdW": [2.1, 4.0, 5.3], "RPBE": [2.5, 4.3, 5.5], "range": [1.8, 1.5, 1.2], "range_without_RPBE": [1.6, 1.3, 1.1]}}}, "in_rev-vdW-DF2": {"apart": {"CH2C(CH)O*": "C to 3 Rh; C to 1 Rh (×2); O to 1 Rh", "O*": "O to 3 Rh", "CH2C(C)O*": "C to 3 Rh; C to 1 Rh (×2); O to 1 Rh", "OH*": "O to 3 Rh"}, "along_the_path": {"before": {"eV_against_the_top_on_the_structures_mesh": -1.24, "parting_C1–H2_Å": 1.1, "forming_H2–O8_Å": 2.46, "bonded": "C to 2 Rh; C to 1 Rh (×2); O to 1 Rh; O to 3 Rh"}, "top": {"eV_against_the_top_on_the_structures_mesh": 0.0, "parting_C1–H2_Å": 1.42, "forming_H2–O8_Å": 1.26, "bonded": "C to 3 Rh; C to 1 Rh (×2); O to 1 Rh; O to 3 Rh"}, "after": {"eV_against_the_top_on_the_structures_mesh": -0.89, "parting_C1–H2_Å": 3.3, "forming_H2–O8_Å": 0.97, "bonded": "C to 3 Rh; C to 1 Rh (×2); O to 1 Rh; O to 3 Rh"}}, "at_the_top": {"bonds_to_the_slab_Å": {"C1–Rh(s)": [1.93, 2.19, 2.26], "C3–Rh(s)": [2.14], "C4–Rh(s)": [2.21], "O7–Rh(s)": [2.08], "O8–Rh(s)": [2.02, 2.13, 2.31]}, "own_bonds_Å": {"C1–C3": 1.48, "C3–C4": 1.43, "C4–H5": 1.09, "C4–H6": 1.09, "C3–O7": 1.32}, "bader_charge_e": -1.2, "bader_charges_e": {"C1": -0.44, "H2": 0.42, "C3": 0.63, "C4": -0.1, "H5": 0.07, "H6": 0.06, "O7": -0.99, "O8": -0.85}, "work_function_eV": {"clean": 5.43, "with_it": 5.34}, "d_band_centre_of_the_bonded_atoms_when_clean_eV": -1.77, "largest_move_of_a_slab_atom_Å": 0.2, "wavenumbers_cm-1": "1685i 135 162 232 259 300 321 346 390 451 521 605 630 730 869 902 933 946 1170 1271 1319 1415 3025 3117", "structure_Å": "C1 0.00 0.00 1.44; H2 1.34 0.01 1.89; C3 -1.33 0.22 2.05; C4 -1.72 1.57 2.31; H5 -2.74 1.75 2.64; H6 -0.97 2.29 2.65; O7 -2.19 -0.78 2.09; O8 2.54 0.12 1.51; Rh(s) -1.41 1.21 0.15; Rh(s) 0.06 -1.31 0.01; Rh(s) 1.31 1.15 0.11; Rh(s) -2.67 -1.23 0.11; Rh(s) 4.04 1.11 0.05; Rh(s) 2.75 -1.27 0.05"}}, "run_times": ["a search for a fragment's poses with the learned potential PET-MAD (71 atoms): 178 s on 16 vCPUs (AMD EPYC).", "a search for a step's saddles with the learned potential PET-MAD (72 atoms): 1,393 s on 16 vCPUs (AMD EPYC).", "rev-vdW-DF2 search for a saddle and its ends in our DFT code, with the learned potential PET-MAD choosing the steps (72 atoms): 555 s on 16 vCPUs (AMD EPYC).", "rev-vdW-DF2 relaxation of a slab in our DFT code (64 atoms): 27 s on 16 vCPUs (AMD EPYC).", "rev-vdW-DF2 single point on a slab in our DFT code, with a search for lower electronic states, 3 runs (64 to 72 atoms): 21 to 254 s each on 16 vCPUs (AMD EPYC).", "r²SCAN+rVV10 single point on a slab in our DFT code, with a search for lower electronic states, 2 runs (64 to 72 atoms): 103 to 153 s each on 16 vCPUs (AMD EPYC).", "optB88-vdW single point on a slab in our DFT code, with a search for lower electronic states, 2 runs (64 to 72 atoms): 43 to 52 s each on 16 vCPUs (AMD EPYC).", "RPBE single point on a slab in our DFT code, with a search for lower electronic states, 2 runs (64 to 72 atoms): 26 to 40 s each on 16 vCPUs (AMD EPYC).", "searches for saddles and their ends with a learned potential, and not DFT (72 atoms): 18 s on one shared H100.", "rev-vdW-DF2 force constants of an adsorbate by finite differences in our DFT code, 2 runs (72 atoms): 224 to 269 s each on 16 vCPUs (AMD EPYC)."]}